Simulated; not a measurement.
{"formula": "SiO2", "space_group": "P4_12_12", "property": "piezoelectric response", "method": {"name": "r²SCAN, from the Berry phases and stresses of strained cells, the Born charges and the vibrations at Γ, at 0 K", "program": "dft", "known_error": "In our tests of r²SCAN on three crystals like wurtzite, d₃₃ was 2 to 20% from the measured one, and a soft crystal's coefficients, or those whose electrons' and atoms' parts largely cancel, can be much further off."}, "notes": ["The coefficients are the independent ones of one domain, in Voigt's notation, with x along a and y in the plane of a and b. e is for a held strain, and d for a free crystal.", "The remaining notes are on the crystal's structure and ground state.", "A real form can lie above another if it is made at high pressure or temperature. DFT can also misrank two forms, as r²SCAN puts rutile above anatase, and hcp Co above bcc.", "The gap in r²SCAN is typically 20 to 30% too narrow, by our tests."], "caution": "Some of these results are doubtful; see the notes after them.", "structure": {"cell": {"a": 4.984, "c": 6.926}, "sites": [["Si", "4a", 0.1982, 0.1982, 0], ["O", "8b", 0.1081, 0.7616, 0.4309]], "relaxed_in": "r²SCAN", "starting_structure": "a measured one from the Crystallography Open Database"}, "values": {"largest_longitudinal_e_C_per_m2": 0.0, "largest_longitudinal_d_pC_per_N": 0.0, "largest_shear_d_pC_per_N": 0.1, "size_of_hydrostatic_d_pC_per_N": 0.0, "largest_longitudinal_g_mV_m_per_N": 0.0, "largest_thickness_coupling_k2_percent": 0.0, "largest_shear_thickness_coupling_k2_percent": 0.0, "largest_clamped_film_e31f_C_per_m2": 0.01, "largest_harvesting_figure_GPa": 0.0, "e_C_per_m2": {"e14": 0.01}, "d_pC_per_N": {"d14": 0.1}, "elastic_constants_GPa": {"C11": 57.4, "C12": 4.5, "C13": -8.8, "C33": 46.7, "C44": 75.1, "C66": 27.8}}, "measured": ["Measured: C11 59.4 GPa (single crystal, Brillouin scattering).", "Measured: C11 59.4 GPa (Brillouin scattering).", "Measured: C12 3.8 GPa (single crystal, Brillouin scattering).", "Measured: C12 3.8 GPa (Brillouin scattering).", "Measured: C13 -4.4 GPa (Brillouin scattering).", "Measured: C13 -4.4 GPa (single crystal, Brillouin scattering).", "Measured: C33 42.4 GPa (Brillouin scattering).", "Measured: C44 67.2 GPa (single crystal, Brillouin scattering).", "Measured: C44 67.2 GPa (Brillouin scattering).", "Measured: C66 25.7 GPa (single crystal, Brillouin scattering).", "Measured: C66 25.7 GPa (Brillouin scattering)."], "ground_state": {"method": "r²SCAN", "program": "dft", "energy_above_hull_meV_per_atom": 7, "magnetic_order": "none"}, "notes_on_the_results": {"notes": ["Its symmetry allows a shear response alone, and no longitudinal one. Of e₁₄, +0.02 comes from the electrons with the atoms held, and −0.01 from the atoms' shifts.", "A plate's most nearly longitudinal thickness vibration has a coupling k² of under 0.1%, however the plate is cut. A shear thickness vibration's k² is under 0.1% in any cut.", "In a film that its substrate holds in the plane, the transverse coefficient e₃₁,f, which is the charge on its faces for a stretch in the plane, is up to 0.01 C/m² in size, with the film's normal along any direction normal to c. The harvesting figure e₃₁,f²/ε is under 0.1 GPa.", "The largest shear coefficient of any cut is 0.1 pC/N in size, with the field along any direction normal to c, and the shear in the plane normal to the field. The crystal isn't polar, so an equal pressure on all sides gives no polarisation.", "No total e here reaches 0.1 C/m², and two programs' values can differ by 0.02 C/m², so e and the figures that follow from it are rough.", "The remaining notes are on the crystal's structure and ground state.", "The crystal lies 7 meV per atom above another structure of this formula, a measured one (COD 9005017) in space group P3_221."]}, "run_times": {"this_property": ["r²SCAN DFPT Γ-point phonons, permittivity and Born charges with their ground state (12 atoms, 64 k-points, 64-point k-mesh for the density and further k-points of its own for the field's response): 19 s on 16 vCPUs (AMD EPYC).", "r²SCAN single point with Berry-phase polarisation, 5 runs (12 atoms, 100 k-points): 7 to 16 s each on 4 vCPUs (AMD EPYC), summing to 66 s.", "Together these used 9.5 vCPU-minutes."]}}